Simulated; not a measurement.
{"formula": "Ag6SnTe4", "space_group": "Fmm2", "property": "Bader charges", "method": {"name": "r²SCAN+rVV10, with Bader's analysis of the density", "program": "our DFT code", "known_error": "In our tests on over 100 crystals, our DFT code's and VASP's mean charges of an element differed by 0.01 e in the median, and by about 0.3 e at most, in perchlorates, where our DFT code's match a calculation with all the electrons."}, "notes": ["A Bader charge is not an oxidation state: in a salt it's usually smaller, and in an alloy it also counts how the atoms share the space.", "Our own script averages the atoms' charges, and gives any maximum of the density on a bond between two like atoms of a non-metal or metalloid to those atoms.", "Electrons between the atoms, as in an electride, count as an atom's unless the density has a maximum there.", "The values leave out spin–orbit coupling.", "The remaining notes are on the crystal's structure and ground state.", "r²SCAN+rVV10 puts Cu's and Ag's filled d levels too high, so such a compound's gap is typically 0.6 to 1.1 eV too narrow, and can close."], "values": {"mean_charges_e": {"Ag": 0.16, "Sn": 0.69, "Te": -0.41}, "mean_basin_volumes_Å3": {"Ag": 20.0, "Sn": 25.9, "Te": 32.4}}, "structure": {"cell": {"a": 9.645, "b": 10.771, "c": 10.615}, "sites": [["Ag", "8b", 0.25, 0.25, 0], ["Ag", "8c", 0, 0.1394, 0.1121], ["Ag", "8d", 0.1472, 0, 0.8942], ["Sn", "4a", 0, 0, 0.4594], ["Te", "8c", 0, 0.2346, 0.8492], ["Te", "8d", 0.2411, 0, 0.644]], "relaxed_in": "r²SCAN+rVV10", "starting_structure": "a calculated one from the Alexandria database"}, "ground_state": {"method": "r²SCAN+rVV10", "program": "our DFT code", "energy_above_hull_meV_per_atom": 75, "magnetic_order": "none"}, "run_times": {"this_property": ["Our DFT code, r²SCAN+rVV10 single point with Bader charges (11 atoms, 7×7×7 k-mesh): 20 s on 16 vCPUs (AMD EPYC)."]}}